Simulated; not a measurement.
{"formula": "Gd4Al4O11", "space_group": "P1", "property": "electric field gradients and quadrupole couplings", "method": {"name": "r²SCAN", "program": "dft", "known_error": "In our tests on 74 crystals, none a known magnet or with a U, 83 quadrupole couplings lay typically 10% from the measured ones, but small ones can be far off, and in four salts with nearly degenerate d orbitals Fe's Mössbauer splittings were mostly 1.6 to 3 times too large."}, "notes": ["The gradients are for atoms at rest. Vzz is the tensor's principal value of largest size. A coupling is the size of eQVzz/h, for the isotope's tabulated quadrupole moment Q (Stone, IAEA, INDC(NDS)-0833, 2021). A site's number counts its element's sites in the structure's order.", "Spin–orbit coupling is left out, which can move the gradients at and beside Gd. In our tests it moved some heavy elements' by next to nothing, and Bi's in Bi₂Se₃ by over half.", "The gradient at Gd1, Gd2, Gd3 and Gd4 is less sure than the known error says: in our tests on three metals, Gd's was 0.4 to 1.6 times the measured one.", "The gradients are those of the magnetic state, whose order, uneven filling of the orbitals or slight distortion can give a site a gradient or an asymmetry that the structure's symmetry forbids. Where it makes a site's atoms differ, the largest is given. An NQR line leaves out the hyperfine field of that order, which would split it.", "The remaining notes are on the crystal's structure and ground state.", "The gap in r²SCAN is typically 20 to 30% too narrow, by our tests.", "r²SCAN can choose the wrong magnetic order, or give one to a crystal that really has none."], "caution": "Some of these results are doubtful; see the notes after them.", "structure": {"cell": {"a": 5.252, "b": 5.275, "c": 7.44, "alpha": 89.93, "beta": 89.93, "gamma": 89.73}, "sites": [["Gd", "1a", 0, 0, 0], ["Gd", "1a", 0.015, 0.069, 0.5011], ["Gd", "1a", 0.4961, 0.5654, 0.504], ["Gd", "1a", 0.5143, 0.4984, 0.0021], ["Al", "1a", 0.0066, 0.5342, 0.2513], ["Al", "1a", 0.0064, 0.5327, 0.7512], ["Al", "1a", 0.5073, 0.0323, 0.7516], ["Al", "1a", 0.5073, 0.0334, 0.252], ["O", "1a", 0.0799, 0.5454, 0.0004], ["O", "1a", 0.2251, 0.8164, 0.2892], ["O", "1a", 0.2276, 0.8134, 0.7127], ["O", "1a", 0.2897, 0.3172, 0.2912], ["O", "1a", 0.4335, 0.0496, 0.0005], ["O", "1a", 0.5758, 0.0242, 0.5026], ["O", "1a", 0.7264, 0.7527, 0.7901], ["O", "1a", 0.7247, 0.7513, 0.2121], ["O", "1a", 0.7851, 0.2536, 0.7883], ["O", "1a", 0.7903, 0.2501, 0.2127], ["O", "1a", 0.9352, 0.5206, 0.5016]], "relaxed_in": "r²SCAN", "starting_structure": "a calculated one from the Open Quantum Materials Database"}, "values": {"sites": {"Gd1": {"Vzz_1e21_V_per_m2": -12.2, "asymmetry": 0.3, "isotope": "155Gd", "quadrupole_coupling_size_MHz": 375, "highest_NQR_line_MHz": 190}, "Gd2": {"Vzz_1e21_V_per_m2": -15.0, "asymmetry": 0.47, "isotope": "155Gd", "quadrupole_coupling_size_MHz": 462, "highest_NQR_line_MHz": 239}, "Gd3": {"Vzz_1e21_V_per_m2": -11.2, "asymmetry": 0.76, "isotope": "155Gd", "quadrupole_coupling_size_MHz": 345, "highest_NQR_line_MHz": 189}, "Gd4": {"Vzz_1e21_V_per_m2": -13.8, "asymmetry": 0.23, "isotope": "155Gd", "quadrupole_coupling_size_MHz": 425, "highest_NQR_line_MHz": 214}, "Al1": {"Vzz_1e21_V_per_m2": -0.31, "asymmetry": 0.18, "Vzz_axis": "towards a neighbouring O", "isotope": "27Al", "quadrupole_coupling_size_MHz": 1.09, "highest_NQR_line_MHz": 0.326}, "Al2": {"Vzz_1e21_V_per_m2": -0.34, "asymmetry": 0.95, "Vzz_axis": "at 20° to its shortest bond (to O)", "isotope": "27Al", "quadrupole_coupling_size_MHz": 1.19, "highest_NQR_line_MHz": 0.317}, "Al3": {"Vzz_1e21_V_per_m2": 0.59, "asymmetry": 0.42, "Vzz_axis": "towards a neighbouring O", "isotope": "27Al", "quadrupole_coupling_size_MHz": 2.1, "highest_NQR_line_MHz": 0.61}, "Al4": {"Vzz_1e21_V_per_m2": 0.28, "asymmetry": 0.51, "Vzz_axis": "towards a neighbouring O", "isotope": "27Al", "quadrupole_coupling_size_MHz": 1.01, "highest_NQR_line_MHz": 0.288}, "O1": {"Vzz_1e21_V_per_m2": 2.82, "asymmetry": 0.69, "isotope": "17O", "quadrupole_coupling_size_MHz": 1.75, "highest_NQR_line_MHz": 0.487}, "O2": {"Vzz_1e21_V_per_m2": 2.28, "asymmetry": 0.99, "isotope": "17O", "quadrupole_coupling_size_MHz": 1.41, "highest_NQR_line_MHz": 0.375}, "O3": {"Vzz_1e21_V_per_m2": 3.08, "asymmetry": 0.93, "isotope": "17O", "quadrupole_coupling_size_MHz": 1.91, "highest_NQR_line_MHz": 0.511}, "O4": {"Vzz_1e21_V_per_m2": 2.22, "asymmetry": 0.91, "isotope": "17O", "quadrupole_coupling_size_MHz": 1.38, "highest_NQR_line_MHz": 0.369}, "O5": {"Vzz_1e21_V_per_m2": 2.85, "asymmetry": 0.51, "isotope": "17O", "quadrupole_coupling_size_MHz": 1.76, "highest_NQR_line_MHz": 0.505}, "O6": {"Vzz_1e21_V_per_m2": 2.44, "asymmetry": 0.58, "isotope": "17O", "quadrupole_coupling_size_MHz": 1.51, "highest_NQR_line_MHz": 0.428}, "O7": {"Vzz_1e21_V_per_m2": 2.25, "asymmetry": 0.91, "isotope": "17O", "quadrupole_coupling_size_MHz": 1.39, "highest_NQR_line_MHz": 0.373}, "O8": {"Vzz_1e21_V_per_m2": 2.29, "asymmetry": 0.93, "isotope": "17O", "quadrupole_coupling_size_MHz": 1.42, "highest_NQR_line_MHz": 0.379}, "O9": {"Vzz_1e21_V_per_m2": 3.15, "asymmetry": 0.53, "isotope": "17O", "quadrupole_coupling_size_MHz": 1.95, "highest_NQR_line_MHz": 0.556}, "O10": {"Vzz_1e21_V_per_m2": 2.35, "asymmetry": 0.86, "isotope": "17O", "quadrupole_coupling_size_MHz": 1.45, "highest_NQR_line_MHz": 0.393}, "O11": {"Vzz_1e21_V_per_m2": 2.46, "asymmetry": 0.74, "isotope": "17O", "quadrupole_coupling_size_MHz": 1.52, "highest_NQR_line_MHz": 0.421}}}, "ground_state": {"method": "r²SCAN", "program": "dft", "energy_above_hull_meV_per_atom": 76, "magnetic_order": "antiferromagnetic", "kind_of_order_is_decided_in_this_method": false}, "notes_on_the_results": {"notes": ["By Löwdin's projections, Al1's p orbital along the axis of Vzz holds 0.46 electrons, and the two across it 0.45 each on average; Al2's p orbital along the axis of Vzz holds 0.47 electrons, and the two across it 0.52 each on average; Al3's p orbital along the axis of Vzz holds 0.59 electrons, and the two across it 0.45 each on average. These counts move charge from anions to cations, so they compare only between sites with like neighbours, and to about 0.03 electron. In our tests an imbalance of under 0.2 electron followed the gradient poorly.", "Where the asymmetry is near 1, Vzz's sign and axis say little.", "The remaining notes are on the crystal's structure and ground state.", "The magnetic order is undecided, since the lowest states are too close to rank with confidence."]}, "run_times": {"this_property": ["r²SCAN single point with electric field gradients (38 atoms, 98 k-points, spin-polarised): 1.9 min on 16 vCPUs (AMD EPYC).", "r²SCAN single point (38 atoms, 98 k-points, spin-polarised): 2.6 min on 16 vCPUs (AMD EPYC).", "Together these used 72 vCPU-minutes."]}}